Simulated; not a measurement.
{"formula": "YAgZnF6", "space_group": "P-31c", "property": "effective masses", "method": {"name": "r²SCAN without spin–orbit coupling or phonons, as the bare bands' conductivity masses, averaged over each edge's carriers at 300 K", "program": "The DFT code and BoltzTraP2 26.3.1", "known_error": "We have no test on bands as narrow as its holes', whose masses depend strongly on the functional, and whose real carriers often hop as small polarons, while in our tests the electrons' masses of 12 semiconductors were 8% off HSE06's."}, "notes": ["A carrier's mass is the harmonic mean over directions.", "The distance to the next band is the least at one k-point, among the states within 0.1 eV of the edge.", "Spin–orbit coupling splits a degenerate valence top, and can make the holes' density-of-states mass lighter.", "The remaining notes are on the crystal's structure and ground state.", "r²SCAN puts Cu's and Ag's filled d levels too high, so such a compound's gap is typically 1 to 2 eV too narrow, and can close."], "values": {"electron_mass_mₑ": 0.56, "electron_masses_by_direction_mₑ": {"in the ab plane": 0.56, "along c": 0.58}, "electron_density_of_states_mass_mₑ": 0.56, "effective_density_of_conduction_states_at_300_K_per_cm3": 1e+19, "conduction_bottom_at": "Γ", "distance_to_the_next_conduction_band_eV": 1.45, "hole_mass_mₑ": 11, "hole_masses_by_direction_mₑ": {"in the ab plane": 12, "along c": 9.0}, "hole_density_of_states_mass_mₑ": 24, "effective_density_of_valence_states_at_300_K_per_cm3": 3e+21, "valence_top_at": "Γ", "distance_to_the_next_valence_band_eV": 0.0}, "structure": {"cell": {"a": 5.696, "c": 9.61}, "sites": [["Ag", "2b", 0, 0, 0], ["Y", "2c", "1/3", "2/3", 0.25], ["Zn", "2d", "2/3", "1/3", 0.25], ["F", "12i", 0.0195, 0.3768, 0.637]], "relaxed_in": "r²SCAN", "starting_structure": "a calculated one from the Alexandria database"}, "ground_state": {"method": "r²SCAN", "program": "dft", "energy_above_hull_meV_per_atom": 118, "magnetic_order": "none"}, "notes_on_the_results": {"notes": ["Two bands meet at the valence top, to within 5 meV."]}, "run_times": {"this_property": ["r²SCAN single point with band energies (18 atoms, 48 k-points, bands at 40 k-points): 18 s on 4 vCPUs (AMD EPYC).", "r²SCAN single point with band energies, 4 runs (18 atoms, 48 k-points): from 6 s (bands at 41 k-points) to 24 s (bands at 320 k-points) on 16 vCPUs (AMD EPYC), summing to 56 s.", "BoltzTraP2, band interpolation and Boltzmann transport (18 atoms, 5 bands, 232 irreducible k-points): 7 s on 4 vCPUs (AMD EPYC).", "Together these used 17 vCPU-minutes."]}}